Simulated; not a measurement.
{"formula": "SmBiW2O9", "space_group": "Pnma", "property": "relaxed structure and ground state", "method": {"name": "rVV10", "program": "VASP 6.6.1", "in_general": "The crystal is relaxed with density functional theory in VASP, a plane-wave PAW code, using rVV10, a nonlocal van der Waals functional, with spin. DFT starts from a learned potential's guess (PET-MAD or PET-OMat) where that lies near the starting structure, and from the starting structure too where the guess goes far. A few collinear magnetic orders are tried wherever a moment survives, and the relaxation keeps the starting symmetry unless such an order lowers it. All this is at 0 K, for perfectly ordered crystals, without zero-point energy, spin–orbit coupling or a Hubbard U. VASP gives the energies, forces and stresses, and our own optimiser moves the atoms and the cell, with the stress corrected for the finite cutoff.", "caveats": ["Sm's empty 4f level may really lie below the conduction band, and narrow the gap.", "Holding 4f in the core can leave false steps in formation energy against La and Lu, which keep it in the valence. We haven't measured them in rVV10. A frozen 4f shell overstates the lanthanides' contraction. In our r²SCAN tests against measured cells, insulators' volumes were typically 2% too large with Pr or Nd and 1 to 2% too small with Dy to Tm, against 0.5% too large with Y, La or Lu.", "Spin–orbit coupling, which is left out, may narrow this gap. In our tests on 266 insulators with bismuth, pooled over methods from PBE and r²SCAN to hybrids and G₀W₀, it took 0.45 eV off the gap in the median, and up to 1.7.", "Our PAW files hold the 4f electrons of Sm in the core, as those of a trivalent ion, so its 4f moments and levels are left out unless a method treats that shell by name."]}, "notes": ["Sm is calculated as trivalent, with its 4f electrons held in the core, so their moment and levels are left out."], "structure": {"cell": {"a": 32.877, "b": 5.746, "c": 4.019}, "sites": [["Sm", "4c", 0.167, 0.25, 0.2358], ["Bi", "4c", 0.0274, 0.25, 0.7822], ["W", "4c", 0.2935, 0.25, 0.2979], ["W", "4c", 0.4215, 0.25, 0.7964], ["O", "4c", 0.2396, 0.25, 0.2269], ["O", "4c", 0.2973, 0.25, 0.7475], ["O", "4c", 0.4272, 0.25, 0.2477], ["O", "8d", 0.0289, 0.5205, 0.2411], ["O", "8d", 0.1119, 0.5032, 0.2381], ["O", "8d", 0.1789, 0.0239, 0.7321]], "relaxed_in": "rVV10", "starting_structure": "a measured one from the Crystallography Open Database", "before_relaxation": {"space_group": "Pnma", "cell": {"a": 32.38, "b": 5.664, "c": 3.996}, "sites": [["Sm", "4c", 0.1665, 0.25, 0.236], ["Bi", "4c", 0.0275, 0.25, 0.7956], ["W", "4c", 0.294, 0.25, 0.3001], ["W", "4c", 0.4223, 0.25, 0.7982], ["O", "4c", 0.241, 0.25, 0.225], ["O", "4c", 0.2981, 0.25, 0.74], ["O", "4c", 0.4281, 0.25, 0.238], ["O", "8d", 0.028, 0.5203, 0.2371], ["O", "8d", 0.111, 0.5039, 0.24], ["O", "8d", 0.1787, 0.024, 0.733]]}}, "values": {"volume_Å3_per_atom": 14.6, "density_g_per_cm3": 7.62, "formation_energy_eV_per_atom": -2.5, "band_gap_eV": 2.84, "least_direct_gap_eV": 2.99, "magnetic_order_without_4f_moments": "none"}, "measured": ["Measured at an unlisted temperature: a = 32.380 Å, b = 5.664 Å and c = 3.996 Å (Li et al., Dalton Transactions, 2011; COD 7016237). The relaxed volume is 3.6% larger. In the measured cell, the relaxed fractional coordinates put every atom within 0.06 Å of its measured place."], "notes_on_the_results": {"notes": ["Relaxed SmBiW₂O₉: space group Pnma, 52 atoms in the primitive cell, 14.60 Å³ per atom, 7.62 g/cm³", "Neighbours: Sm has 7 O at 2.32 to 2.44 Å [2 more O at 3.10 Å]. Bi has 6 O (2 at 2.27, 2 at 2.41 and 2 at 2.67 Å). W1 has 5 O (4 at 1.79 to 1.84 and 1 at 2.22 Å) [WO₅ trigonal bipyramid]. W2 has 6 O (3 at 1.81 to 1.82 and 3 at 2.11 to 2.21 Å) [WO₆ octahedron, uneven bonds, angles 77 to 103°]. O1 and O5 have 1 W at 1.79 to 1.81 Å and 1 Sm at 2.32 to 2.39 Å. O2 and O3 have 2 W (1 at 1.81 to 1.82 and 1 at 2.21 to 2.22 Å) (169 to 173° apart). O4 has 1 W at 2.11 Å and 3 Bi (1 at 2.27, 1 at 2.41 and 1 at 2.67 Å). O6 has 1 W at 1.84 Å and 2 Sm at 2.41 and 2.44 Å. The shortest Bi–W distance is 3.50 Å, Sm–W 3.61 Å and Bi–Bi 3.82 Å.", "DFT ends in this structure both from the starting structure and from a learned potential's guess.", "Formation energy: −2.500 eV per atom, from rhombohedral Sm (space group R-3m), rhombohedral Bi (space group R-3m), bcc W (space group Im-3m) and O₂ molecules.", "Holding 4f in the core can leave false steps in formation energy against La and Lu, which keep it in the valence. We haven't measured them in rVV10. A frozen 4f shell overstates the lanthanides' contraction. In our r²SCAN tests against measured cells, insulators' volumes were typically 2% too large with Pr or Nd and 1 to 2% too small with Dy to Tm, against 0.5% too large with Y, La or Lu. Sm's empty 4f level may really lie below the conduction band, and narrow the gap.", "Magnetism: no moments survive from a start with parallel spins. Sm's 4f moment is left out, since its 4f electrons are held in the core.", "Band gap (rVV10): 2.84 eV, indirect, from the zone-boundary point k = (0, 0.5, 0.5) to Γ. The least direct gap is 2.99 eV, at a point near k = (0, 0, 0.43). Spin–orbit coupling, which is left out, may narrow this gap. In our tests on 266 insulators with bismuth, pooled over methods from PBE and r²SCAN to hybrids and G₀W₀, it took 0.45 eV off the gap in the median, and up to 1.7. Here k is in the reciprocal axes of the conventional cell."]}, "run_times": {"this_calculation": ["The learned potential PET-OMat, first guess at the structure, which DFT may not use (52 atoms): 18 s on 4 vCPUs (AMD EPYC).", "VASP, rVV10 single point, 3 runs (52 atoms): from 12 min to 24 min (both of those: 18 k-points, spin-polarised, light settings) on 32 vCPUs, summing to 56 min.", "The learned potential PET-OMat, finite-difference Hessian to precondition DFT's relaxation, 2 runs (52 atoms): 13 to 22 s each on 4 vCPUs (AMD EPYC).", "VASP, rVV10 relaxation, 2 runs (52 atoms): 38 min (12 k-points, 5 steps) and 1.8 h (18 k-points, 6 steps) on 32 vCPUs (Intel Xeon).", "VASP, rVV10 single point with band energies (52 atoms, 20 k-points, bands at 107 k-points): 56 min on 32 vCPUs (AMD EPYC).", "Together these used 138 vCPU-hours."]}}